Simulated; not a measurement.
{"formula": "Pb3O4", "space_group": "P4_2/mbc", "property": "pair of antisites", "of": {"defect": "O and Pb on each other's sites", "charge": 0}, "method": {"name": "r²SCAN supercell, relaxed in a fixed cell", "program": "dft", "known_error": "It wasn't checked against measurement; in seven tests a larger cell changed it by up to 0.34 eV, and may change it by more where the two atoms aren't neighbours or leave their sites."}, "notes": ["Only the neutral defect was calculated, though in a crystal with a gap a charged one may cost less.", "An element's sites are numbered in the order in which the structure lists them.", "The values leave out spin–orbit coupling.", "The remaining notes are on the crystal's structure and ground state.", "The gap in r²SCAN is typically 20 to 30% too narrow, by our tests."], "values": {"energy_to_exchange_two_nearby_atoms_eV": null}, "structure": {"cell": {"a": 8.902, "c": 6.631}, "sites": [["Pb", "4d", 0, 0.5, 0.25], ["Pb", "8h", 0.1453, 0.1641, 0], ["O", "8g", 0.3289, 0.8289, 0.25], ["O", "8h", 0.0945, 0.6342, 0]], "relaxed_in": "r²SCAN", "starting_structure": "a measured one from the Crystallography Open Database"}, "ground_state": {"method": "r²SCAN", "program": "dft", "energy_above_hull_meV_per_atom": 0, "magnetic_order": "none"}, "notes_on_the_results": {"notes": ["Its energy isn't settled. Of the 45 atoms over 5.1 Å away, it moves 1 by more than the 0.5 Å that is allowed. The largest such move is Pb's 0.51 Å, so the supercell may be too small for it, or the crystal unstable. In a supercell of 84 atoms that repeats every 11.1 Å, the calculation gave 4.86 eV for the exchange of O1–Pb1 (4.14 Å). A lone swap's energy in this crystal may be very different, so nothing here counts as a value. A learned potential (PET-OMat) gave DFT its first guess."]}, "run_times": {"this_property": ["The learned potential PET-OMat, relaxations of a supercell with an antisite pair, 2 runs (84 atoms): 77 s (4 defect positions) and 4.0 min (6 defect positions) on 16 vCPUs (AMD EPYC).", "r²SCAN relaxation in a fixed cell, 10 runs (84 atoms, 4 k-points): from 51 s (7 steps) to 2.8 min (25 steps) on 16 vCPUs (AMD EPYC), summing to 16 min.", "r²SCAN single point, 19 runs (84 atoms): from 36 s (4 k-points, spin-polarised) to 74 s (15 k-points) on 16 vCPUs (AMD EPYC), summing to 14 min.", "r²SCAN single point, 2 runs (28 atoms): 14 s (12 k-points) and 30 s (45 k-points) on 4 vCPUs (AMD EPYC).", "Together these used 9.6 vCPU-hours.", "Its runs, timed or not, include those on the perfect crystal."]}}